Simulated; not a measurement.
{"formula": "ScAlTeO6", "space_group": "P-31c", "property": "Seebeck coefficient against doping and temperature", "of": {"carriers": "electrons"}, "method": {"name": "Boltzmann equation at a constant relaxation time, on HSE06's bands with spin–orbit coupling, as our own script fitted them to its levels and r²SCAN's", "program": "The DFT code and BoltzTraP2 26.3.1", "known_error": "In our only tests with gaps over 1 eV in r²SCAN, on three oxides and TiCoSb, whose gaps reach 2.2 eV, it fell short of all 14 measured coefficients, typically by a third. Our checks add no k-points between the lines that a note describes, so a value can occasionally be off by several times what they show, above all where many bands cross near an edge, as in a supercell."}, "notes": ["Each mass is that of one parabolic band with as many electrons and the same conductivity or Seebeck coefficient.", "The values without an axis are for grains of all orientations side by side.", "While one sign of carrier conducts, the coefficient depends on how the relaxation time changes with energy, and not on its length. The second set of values has scattering in proportion to the density of states, which in doped crystals missed measurements by more, nearly always falling short, and sometimes had the wrong sign.", "Doping only moves the Fermi level in the static crystal's bands, which is crude at 10²¹ per cm³. Phonon drag and polarons are left out, and whether the crystal can be so doped or so heated isn't calculated.", "The remaining notes are on the crystal's structure and ground state.", "The gap in r²SCAN is typically 20 to 30% too narrow, by our tests."], "caution": "Some of these results are doubtful; see the notes after them.", "values": {"net_doping_per_cm3": [1e+18, 1e+19, 1e+20, 1e+21], "seebeck_coefficient_microvolt_per_K": {"300 K": [-615, -417, -226, -74], "600 K": [-704, -506, -309, -130], "900 K": [-753, -555, -358, -170]}, "seebeck_coefficient_with_scattering_by_density_of_states_microvolt_per_K": {"300 K": [-564, -367, -177, -33], "600 K": [-649, -451, -255, -84], "900 K": [-703, -505, -308, -128]}, "seebeck_coefficient_by_axis_microvolt_per_K": {"a": {"300 K": [-615, -417, -226, -72], "600 K": [-702, -504, -307, -127], "900 K": [-752, -554, -356, -169]}, "c": {"300 K": [-615, -417, -226, -78], "600 K": [-707, -509, -313, -134], "900 K": [-756, -557, -360, -171]}}, "conductivity_over_relaxation_time_1e18_per_ohm_m_s": {"300 K": [0.024, 0.24, 2.4, 20], "600 K": [0.021, 0.21, 2.0, 18], "900 K": [0.018, 0.18, 1.8, 16]}, "conductivity_over_relaxation_time_by_axis_1e18_per_ohm_m_s": {"a": {"300 K": [0.023, 0.23, 2.3, 19], "600 K": [0.02, 0.2, 1.9, 17], "900 K": [0.017, 0.17, 1.7, 15]}, "c": {"300 K": [0.026, 0.26, 2.5, 22], "600 K": [0.022, 0.22, 2.2, 20], "900 K": [0.02, 0.2, 1.9, 18]}}, "fermi_level_above_the_conduction_band_bottom_eV": {"300 K": [-0.12, -0.06, 0.01, 0.12], "600 K": [-0.3, -0.18, -0.06, 0.1], "900 K": [-0.5, -0.32, -0.14, 0.07]}, "conductivity_mass_in_electron_masses": {"300 K": [1.2, 1.2, 1.2, 1.4], "600 K": [1.4, 1.4, 1.4, 1.6], "900 K": [1.6, 1.6, 1.6, 1.8]}, "seebeck_mass_in_electron_masses": {"300 K": [2.6, 2.6, 2.6, 2.6], "600 K": [2.5, 2.5, 2.5, 2.5], "900 K": [2.5, 2.5, 2.5, 2.4]}, "highest_power_factor_over_relaxation_time_1e10_W_per_m_K2_s": {"300 K": 14, "600 K": 31, "900 K": 46}, "doping_at_that_power_factor_per_cm3": {"300 K": 3e+20, "600 K": 6e+20, "900 K": 1e+21}, "seebeck_coefficient_at_that_power_factor_microvolt_per_K": {"300 K": -143, "600 K": -162, "900 K": -170}, "gap_of_these_bands_eV": 5.3}, "structure": {"cell": {"a": 4.957, "c": 9.149}, "sites": [["Sc", "2b", 0, 0, 0], ["Al", "2c", "1/3", "2/3", 0.25], ["Te", "2d", "2/3", "1/3", 0.25], ["O", "12i", 0.0026, 0.355, 0.1361]], "relaxed_in": "r²SCAN", "starting_structure": "a calculated one from the Alexandria database"}, "ground_state": {"method": "r²SCAN", "program": "dft", "energy_above_hull_meV_per_atom": 24, "magnetic_order": "none"}, "notes_on_the_results": {"notes": ["The bands are r²SCAN's, corrected by a fit to HSE06's own levels at 38 k-points. Near the edges the fit misses a point that is left out of it by about 8 meV, on average.", "The bands have a gap of 5.30 eV, against a gap of 4.01 eV in r²SCAN with spin–orbit coupling.", "Within 0.3 eV of their bottom, the conduction bands have minima at M (3 valleys) and at H (2 valleys, 0.25 eV higher). Valleys with a barrier of under 15 meV between them count as one. Where two bands cross, the interpolation can make the crossing look like a valley.", "The sums count the calculated bands' states within 1.2 eV of the band edges, with BoltzTraP2's limit on the Fermi function's argument (fd._FD_XMAX) set to 60. For the second set, our script finds the mean squared velocity at each energy in bins of 0.005 meV, on up to eight randomly shifted k-meshes.", "BoltzTraP2 interpolated the bands from 417 k-points that symmetry leaves distinct, and misses further points near the edges by about 2 meV. The crystal's lattice planes lie up to 9.1 Å apart, so each k-point near a band edge was put on a line of 16 across the zone, at right angles to those planes. As a check, the sums were repeated with lines of half as many, and with a Fourier series that is smoother from one line to the next, each time with other random shifts. That changes the given tables of Seebeck coefficients and conductivities by 5% or less, with a coefficient's size taken as at least 86 μV/K and at most 500.", "The highest power factor is sought among the dopings of 10¹⁷ to 10²¹ per cm³ that give the coefficient the carriers' own sign, and leave the Fermi level within 0.5 eV of the gap. At 900 K it is still rising at one of those limits."]}, "run_times": {"this_property": ["r²SCAN+SOC single point with band energies, 5 runs (18 atoms, 75 k-points): from 7 s (bands at 8 k-points) to 30 s (bands at 83 k-points) on 16 vCPUs (AMD EPYC), summing to 96 s.", "Gaussian-process model of a hybrid's correction to the bands, 3 runs: 1 to 2 s each on 4 vCPUs (AMD EPYC), summing to 5 s.", "HSE06+SOC single point with band energies, 3 runs (18 atoms, 32 k-points, light settings): from 2.1 min to 2.4 min (both of those: bands at 9 k-points) on 16 vCPUs (AMD EPYC), summing to 6.8 min.", "r²SCAN+SOC single point with band energies, 3 runs (18 atoms, 75 k-points, bands at 86 k-points): 23 to 25 s each on 16 vCPUs (Intel Xeon), summing to 73 s.", "BoltzTraP2, band interpolation and Boltzmann transport, 3 runs (18 atoms): from 14 s to 25 s (both of those: 13 bands, 417 irreducible k-points) on 4 vCPUs (AMD EPYC), summing to 55 s.", "BoltzTraP2, band interpolation and search for valleys (18 atoms, 13 bands, 165 irreducible k-points): 3 s on 4 vCPUs (AMD EPYC).", "Together these used 2.6 vCPU-hours."]}}